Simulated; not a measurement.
{"formula": "Y3ScCSb2", "space_group": "Immm", "property": "optical response and colour of a metal", "method": {"name": "r²SCAN", "program": "dft", "known_error": "In our tests on 21 metals, its reflectance near 633 nm missed the measured one by 4 percentage points in the median, but by 19 to 28 in copper, TiN and AuAl₂, and in an earlier test by 38 in VN."}, "notes": ["The spectrum is that of independent particles, without local fields or spin–orbit coupling. The free electrons' damping isn't calculated, but taken as 0.1 eV. The transitions between bands are smeared by 0.1 eV, and their lifetimes, which would smooth peaks and dips, are left out.", "A reflectance is a flat surface's at normal incidence, and the colour is that of its mirror reflection in daylight. They and ε are means over polarisations. The film is free-standing and has that mean ε, and the sunlight is AM1.5G. The sphere is far smaller than the wavelength, and a value for a range is a mean over photon energy. The dip is the lowest clear local minimum from 390 to 750 nm, and its place is only rough.", "These are the figures of the magnetic order that is given, and can change much with that order. The plasma energy and colour can be far off if the moments are false.", "The lowest plasmon is taken as the first energy at which ε₁ rises through zero with an ε₂ under 2, or under 5 if that zero is sharp. The strongest peak of energy loss can lie far higher. Over 8 eV ε₁ often grazes zero, so the plasmon can be many eV wide, and another zero could have counted. Its energy hasn't been tested against measurement."], "caution": "The crystal's structure or ground state is in some doubt; see the notes after the results.", "values": {"unscreened_plasma_energy_of_free_electrons_eV": 2.74, "least_unscreened_plasma_energy_over_polarisations_eV": 2.51, "polarisation_of_plasmon_and_onset": "along a", "lowest_plasmon_eV": 14.72, "interband_onset_eV": null, "reflectance_percent": {"450 nm": 39, "550 nm": 32, "633 nm": 29, "650 nm": 29}, "permittivity_at_633_nm": {"ε1": 5.7, "ε2": 6.8}, "dip_in_reflectance": {"wavelength_nm": 640, "reflectance_percent": 29}, "interband_ε2": {"0.5 eV": 30, "0.75 eV": 20, "1 eV": 16, "1.25 eV": 11, "1.5 eV": 9.8, "2 eV": 6.8, "3 eV": 12, "5 eV": 9.5}, "colour_CIELAB": {"L*": 63, "a*": 0, "b*": -8, "C*": 8}, "sunlight_absorbed_by_an_opaque_piece_percent": 59, "daylight_through_a_10_nm_film_percent": 46, "width_of_hyperbolic_range_eV": 0.0, "absorption_of_a_small_sphere_in_water_um2_per_um3": {"400 to 700 nm": 12, "700 to 1350 nm": 10}, "mean_interband_ε2_from_800_to_2500_nm": 16}, "structure": {"cell": {"a": 4.505, "b": 4.737, "c": 15.851}, "sites": [["Y", "2a", 0, 0, 0], ["Y", "4j", 0.5, 0, 0.3399], ["Sc", "2c", 0.5, 0.5, 0], ["C", "2d", 0.5, 0, 0.5], ["Sb", "4j", 0.5, 0, 0.1412]], "relaxed_in": "r²SCAN", "starting_structure": "a calculated one from the Alexandria database"}, "ground_state": {"method": "r²SCAN", "program": "dft", "energy_above_hull_meV_per_atom": 24, "magnetic_order": "ferromagnetic"}, "notes_on_the_results": {"notes": ["The free electrons' plasma energy is 2.74 eV (2.9 along a, 2.8 along b and 2.5 along c). The plasmon is given for light polarised along a, where the crystal conducts best. That polarisation's ε₁ first rises through zero at 1.41 eV, but with an ε₂ of 9.6 that is too damped to count as a plasmon. The lowest zero that is sharp, or has little loss, is the plasmon at 14.72 eV.", "Up to 8 eV, the mean ε₂ of the transitions between bands has local peaks of 12 at 3.0 eV and 12 at 4.6 eV. For light polarised along a, the ε₂ of the transitions between bands is already over 1 at 0.3 eV, the lowest energy that is looked at, so no onset is given. A clear window, in which it stays under 1 just above the plasmon, is looked for only where the plasmon lies under 5 eV.", "At 633 nm, depending on the polarisation, it reflects 30% along a, 26% along b and 32% along c, a contrast of 6 points.", "Between 0.5 and 5 eV, a small sphere of it in water absorbs with its most prominent peak at 1.73 eV, where its cross-section for each volume is 14 μm² per μm³ and ε is 1.0 + 7.7i for the polarisation that absorbs most. By 5 eV that cross-section has risen further, to 49. The sphere's plasmon needs ε₁ near −3.5 and a small ε₂.", "From 4.67 eV to 5.50 eV, ε₁ is negative for one polarisation and positive for another, and that is the widest of several such stretches. But to count as hyperbolic it has to be larger in size than ε₂ in both, and no such range is 0.05 eV wide. Within that stretch it comes nearest at 4.98 eV, where ε is −0.93 + 9.2i along a, −2.3 + 11i along b and 2.0 + 9.1i along c.", "The remaining notes are on the crystal's structure and ground state.", "DFT often gives a metal weak moments that the real one lacks, so this one's may not be real."]}, "run_times": {"this_property": ["r²SCAN single point with independent-particle optics (7 atoms, 576 k-points, 112 bands, k·p interpolation between the k-points, spin-polarised): 58 s on 16 vCPUs (AMD EPYC)."]}}